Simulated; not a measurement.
{"formula": "WOF3", "space_group": "C2/m", "property": "magnetic ordering temperature, exchange couplings and magnons", "method": {"name": "r²SCAN+U+rVV10 (U = 3 eV on W) fit to collinear orders' energies, with a classical Monte Carlo", "program": "The DFT code and UppASD 6.0.2", "known_error": "On oxides and fluorides with a U it was mostly too low, and came within a quarter of the measured ordering temperature for 7 of 9 in our first test but only 1 of 11 in a second, where it gave 0.1 to 2 times the measured one, and it was far too high for a ferromagnetic iodide."}, "notes": ["The couplings are from the energies of collinear orders, with the relaxed crystal held. 29 runs were made, in cells of up to 40 atoms. The k-meshes have 40 to 84 points.", "The Curie–Weiss temperature is much rougher than an ordering temperature, and can have the wrong sign where couplings compete.", "With the same couplings, quantum spins S would have mean-field and Curie–Weiss temperatures (S + 1)/S times as large as these classical ones.", "With a U the couplings and magnons may still be too strong. Classical spins order too low, which can hide that in the temperature.", "The values leave out spin–orbit coupling.", "The remaining notes are on the crystal's structure and ground state.", "The magnetic orders were compared without spin–orbit coupling, which is strong on W, and can change which is lowest.", "r²SCAN+U+rVV10 can choose the wrong magnetic order, or give one to a crystal that really has none.", "A U can give moments to a compound with one d electron that really has none, as it does the metal SrVO₃, and VO₂, whose ions really pair."], "caution": "Some of these results are doubtful; see the notes after them.", "values": {"neel_temperature_K": null}, "structure": {"cell": {"a": 5.527, "b": 8.126, "c": 5.509, "beta": 90.17}, "sites": [["W", "4i", 0.2228, 0, 0.2491], ["O", "2a", 0, 0, 0], ["O", "2c", 0, 0, 0.5], ["F", "2b", 0, 0.5, 0], ["F", "2d", 0, 0.5, 0.5], ["F", "8j", 0.2185, 0.2732, 0.756]], "relaxed_in": "r²SCAN+U+rVV10 (U = 3 eV on W)", "starting_structure": "a guess, made by putting other elements into another crystal's structure, and relaxing or resizing it with learned potentials"}, "ground_state": {"method": "r²SCAN+U+rVV10", "program": "dft", "energy_above_hull_meV_per_atom": 0, "magnetic_order": "antiferromagnetic"}, "notes_on_the_results": {"notes": ["The fit is too poor for any of the figures below to be given as a value. Such a misfit comes from couplings of more than two spins, from orbitals that are filled differently in different orders, or from longer couplings than could be fitted.", "They are fitted to E = −Σ J e·e over pairs of unit vectors, so a positive J favours parallel spins. There are 7 couplings, out to 4.9 Å, which take in those of longer bonds. Of the couplings, 6 are too small to tell from none, and taken as none. The fit has no separate term for 3 bonds within that reach, the shortest at 4.91 Å, so their couplings are either missing or taken in by others. The fit misses the energies by 25 meV per spin, where those energies span 110 meV per spin. The spins are W 1.0 μB, by the orders' net moments.", "The chief couplings in meV, each with the first atom's number of such neighbours: W–W +38.6 (1 at 3.68 Å).", "All of one atom's couplings add up to: W +38.6 meV.", "In the model this order is stable against every small turn, so no spiral, canting or other order lies lower.", "In a classical Monte Carlo (UppASD) it is disordered even at a twenty-fifth of the 149 K of mean field, so no ordering temperature or magnons are given. Its couplings of over a twentieth of the strongest join the spins only into small groups. The Curie–Weiss temperature is +149 K for these classical spins.", "The remaining notes are on the crystal's structure and ground state.", "The crystal's structure is within 0.1 Å of space group Cmcm.", "The crystal's relaxation began in space group Cmcm with 10 atoms in the primitive cell, and didn't keep that symmetry.", "The gap in r²SCAN+U+rVV10 may be too narrow, but a U on Mo or W can also open a gap in a crystal that is really a metal."]}, "run_times": {"this_property": ["r²SCAN+U+rVV10 single point, 33 runs (spin-polarised): from 11 s (40 atoms, 40 k-points) to 4.0 min (40 atoms, 48 k-points) on 16 vCPUs, summing to 31 min.", "UppASD, classical Heisenberg Monte Carlo temperature scan with the model's ground state and spin waves (4 spins and 2 couplings per cell, supercells of some thousands of spins): 5 s on 16 vCPUs (AMD EPYC).", "Together these used 8.4 vCPU-hours."]}}